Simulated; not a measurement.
{"material": "amorphous SiO₂/largely crystalline HfO₂ with an oxide layer of 50% Ba and 50% Rb", "family": "dipole layers between amorphous silica and largely crystalline hafnia", "design": {"dopant": "Ba", "codopant": "Rb", "share": 50}, "added_cations_1e14_per_cm2": {"Ba": 3.63, "Rb": 3.63}, "method": "Learned potentials made this structure. NEP89 quenched the two films, and PET-MAD relaxed them, and then, with every mass set to 25 u, melted the middle of the stack at 5000 K, held it at 3200 K for 4.5 ps, cooled it to 1400 K in 9 ps and then to 100 K, and relaxed it. r²SCAN at 500 eV (PAW, Γ point, dipole correction) then relaxed it for up to 12 steps, towards 0.12 eV/Å. Atoms tagged 0 stayed where the potentials put them, and those tagged 2 moved as one body. The undoped stacks' and crystalline oxides' values were calculated beforehand in the DFT code, with the same PAW files. A threshold shift is the vacuum step of a blank, which is the same stack with a layer of HfO₂, less this stack's.", "check_against_measurements": "This method missed its check: for six elements, differences between mean shifts were 0.32 V off, where 0.25 was allowed and predicting no change gives 0.44. That supports a large change's direction, and not its size. The other quantities are unchecked. No measured shift was compared for Ba. No measured shift was compared for Rb.", "limits": "There is no silicon channel, gate metal or fixed charge, and the layer was put at the interface by hand. The potentials have no explicit long-range electrostatics. PET-MAD's energies favour large dipoles more than r²SCAN's do, so it probably exaggerates differences between layers. The slab's free faces can set its gap. The melt's height is fixed by an assumed volume for each oxide, which the added thickness mostly repeats.", "note": "This is one small glass. Its step scatters from glass to glass by 0.6 to 1.2 V, depending on the layer, so only the mean of many is a prediction. A state's shares are as the DFT code divides it among the atoms, and another division would give other shares.", "zero_of_the_shifts": "The blank only adds HfO₂ to HfO₂, which should shift nothing, yet its vacuum step lies 0.26 ± 0.05 V from that of the stack with no layer, for an unknown cause. So the zero of these shifts is unsure by about that much, and those from the blank were mostly more negative than the measured ones.", "threshold_shift_of_all_cells_V": {"mean": -1.64, "standard_error": 0.106, "cells": 126, "mean_from_the_stack_with_no_layer": -1.378}, "r2SCAN": {"vacuum_step_hafnia_less_silica_eV": 1.983, "slab_gap_eV": 1.704, "highest_filled_state_shares": {"O": 0.94, "Si": 0.0, "Hf": 0.05, "Rb": 0.0, "Ba": 0.01}, "lowest_empty_state_shares": {"O": 0.67, "Si": 0.32, "Hf": 0.0, "Rb": 0.01, "Ba": 0.0}, "threshold_shift_V": -3.01, "largest_force_left_eV_per_angstrom": 0.062, "dopants": {"Ba": {"effective_coordination_number": 5.02, "oxygen_bond_angstrom": 2.636, "share_of_its_oxygens_on_Si": 0.11, "share_of_its_oxygens_on_Hf": 0.89}, "Rb": {"effective_coordination_number": 5.41, "oxygen_bond_angstrom": 2.893, "share_of_its_oxygens_on_Si": 0.65, "share_of_its_oxygens_on_Hf": 0.35}}, "Si_O_Si_bridges": 47, "oxygens_on_one_Si": 2, "O_O_bonds": 0}, "structure_from_the_learned_potentials": {"cell_angstrom": [10.5, 10.5, 30.0], "elements": "O Si O Si O O O O O O Si O Si O O O O Si O Si O O O Si O O Si O O O O Si Si Si O O Si O Si O O O O O O O Si Si Si O Si O Si Si O Si O O O O Si O Si Si O O O O O O Si O O Hf O O O O O O O Hf O O Hf O O Hf Hf Hf Hf O O O O O Hf O O O O O Hf O Hf Hf Hf O Hf O Hf Hf O O O Hf O Hf Hf O O O O Hf O O O O O O Hf O O Hf O O Hf O O Hf Hf O O O O Rb O Rb Ba O O O O Ba Rb Ba Ba Rb", "tags": "10001100010110110101101110011001111100011100111000100111100001000000010011211212221112221112221121211221212112211211211221221222211222112112221111111111111111", "positions_angstrom": [[1.033, 3.248, 10.429], [8.499, 0.38, 6.63], [6.005, 5.307, 8.223], [9.253, 5.872, 7.165], [5.024, 1.918, 11.862], [6.763, 3.574, 10.277], [2.183, 1.842, 8.411], [8.112, 10.235, 8.073], [0.698, 2.908, 6.491], [6.062, 9.108, 9.582], [9.8, 2.844, 7.338], [9.418, 5.697, 10.922], [0.971, 1.939, 9.489], [5.594, 0.103, 7.604], [2.824, 3.711, 12.212], [9.252, 0.714, 11.357], [1.512, 9.627, 8.08], [6.516, 8.622, 11.057], [10.091, 1.973, 8.674], [9.191, 7.068, 10.091], [4.294, 4.055, 9.902], [7.318, 10.379, 5.618], [6.962, 0.978, 9.942], [4.006, 4.513, 11.45], [7.011, 9.909, 11.978], [7.854, 5.862, 6.333], [1.434, 7.113, 6.316], [0.403, 9.694, 12.615], [3.079, 8.35, 9.961], [1.994, 0.681, 6.051], [9.397, 4.352, 7.704], [0.662, 8.175, 12.077], [0.277, 0.59, 11.848], [1.258, 3.359, 12.038], [8.485, 5.308, 13.519], [5.098, 8.113, 11.742], [5.011, 2.874, 6.415], [5.503, 6.865, 6.115], [4.252, 7.87, 6.123], [7.789, 7.671, 10.77], [10.448, 7.046, 12.975], [1.14, 0.643, 10.46], [9.069, 6.907, 8.429], [4.816, 9.271, 5.407], [10.476, 8.031, 10.561], [3.584, 6.056, 11.323], [6.146, 3.015, 11.731], [2.5, 8.381, 8.471], [2.096, 2.129, 6.807], [8.59, 2.023, 6.608], [3.546, 7.643, 11.351], [5.71, 4.23, 5.834], [5.738, 3.947, 9.099], [9.673, 5.611, 12.57], [7.456, 2.175, 12.336], [7.664, 0.831, 11.412], [0.366, 4.47, 12.743], [1.685, 7.072, 7.936], [0.053, 6.23, 6.197], [9.991, 10.393, 6.324], [1.025, 9.971, 6.55], [5.419, 4.408, 12.3], [6.66, 10.376, 8.786], [6.28, 5.552, 6.622], [3.852, 8.416, 7.59], [5.303, 1.534, 5.533], [3.381, 3.003, 6.381], [5.571, 2.79, 7.96], [1.128, 8.597, 5.721], [0.809, 1.895, 12.689], [5.718, 0.02, 5.981], [2.946, 6.941, 5.63], [1.197, 0.069, 20.968], [6.52, 2.025, 17.175], [6.402, 9.268, 22.773], [0.86, 3.468, 17.062], [2.375, 5.731, 18.651], [6.4, 4.022, 22.774], [6.235, 3.195, 18.975], [8.153, 3.696, 24.585], [8.152, 8.947, 24.586], [4.65, 5.136, 23.068], [1.606, 8.933, 17.208], [10.163, 0.016, 18.824], [9.852, 1.181, 20.451], [9.901, 9.27, 22.77], [1.159, 1.253, 24.533], [8.151, 10.385, 23.06], [1.226, 4.049, 18.879], [2.97, 1.788, 20.448], [8.009, 4.253, 18.824], [9.904, 1.295, 22.579], [4.653, 1.253, 24.532], [2.898, 4.023, 22.775], [7.837, 3.56, 16.971], [6.193, 0.661, 18.746], [4.652, 10.384, 23.061], [4.689, 0.206, 20.921], [1.149, 3.694, 24.593], [3.316, 9.892, 14.753], [6.806, 5.861, 18.618], [6.401, 6.546, 22.583], [2.901, 7.8, 24.164], [0.827, 7.764, 20.096], [2.901, 2.547, 24.16], [3.295, 8.58, 16.172], [9.902, 2.549, 24.161], [3.005, 3.061, 18.824], [1.378, 9.454, 19.162], [1.147, 8.947, 24.587], [1.151, 5.134, 23.067], [9.859, 6.449, 20.48], [8.469, 2.584, 19.951], [2.904, 1.3, 22.573], [8.091, 0.247, 20.974], [2.745, 6.607, 20.397], [4.647, 3.694, 24.588], [6.588, 6.719, 20.408], [4.678, 9.702, 19.126], [9.904, 4.019, 22.774], [8.144, 1.257, 24.53], [1.186, 5.303, 20.969], [1.157, 6.506, 24.536], [1.15, 10.386, 23.059], [8.101, 5.248, 20.939], [2.906, 6.55, 22.58], [2.9, 9.274, 22.778], [9.901, 6.545, 22.583], [8.153, 6.505, 24.538], [9.874, 5.208, 18.85], [6.353, 1.756, 20.485], [6.4, 1.296, 22.574], [4.652, 8.943, 24.586], [6.402, 7.797, 24.165], [3.677, 6.738, 15.752], [0.936, 2.564, 20.277], [9.902, 7.802, 24.162], [4.638, 5.898, 20.713], [6.012, 8.407, 19.642], [6.399, 2.548, 24.158], [8.153, 5.135, 23.065], [4.652, 6.503, 24.542], [2.9, 0.4, 18.901], [4.834, 9.319, 17.142], [3.22, 8.382, 19.61], [9.281, 2.799, 14.888], [4.914, 2.414, 16.149], [3.902, 0.594, 10.028], [4.549, 4.9, 17.687], [2.286, 8.047, 12.269], [7.382, 0.704, 16.04], [8.439, 7.716, 20.12], [4.651, 2.706, 20.952], [5.418, 0.535, 14.287], [6.114, 6.157, 14.439], [7.998, 9.298, 18.108], [2.464, 1.576, 16.631], [0.711, 6.106, 16.047]]}, "structure_after_r2SCAN": {"cell_angstrom": [10.5, 10.5, 30.0], "elements": "O Si O Si O O O O O O Si O Si O O O O Si O Si O O O Si O O Si O O O O Si Si Si O O Si O Si O O O O O O O Si Si Si O Si O Si Si O Si O O O O Si O Si Si O O O O O O Si O O Hf O O O O O O O Hf O O Hf O O Hf Hf Hf Hf O O O O O Hf O O O O O Hf O Hf Hf Hf O Hf O Hf Hf O O O Hf O Hf Hf O O O O Hf O O O O O O Hf O O Hf O O Hf O O Hf Hf O O O O Rb O Rb Ba O O O O Ba Rb Ba Ba Rb", "tags": "10001100010110110101101110011001111100011100111000100111100001000000010011211212221112221112221121211221212112211211211221221222211222112112221111111111111111", "positions_angstrom": [[1.045, 3.243, 10.41], [8.499, 0.38, 6.63], [6.005, 5.307, 8.223], [9.253, 5.872, 7.165], [5.048, 1.974, 11.765], [6.799, 3.618, 10.252], [2.183, 1.842, 8.411], [8.112, 10.235, 8.073], [0.698, 2.908, 6.491], [6.056, 9.104, 9.561], [9.8, 2.844, 7.338], [9.4, 5.67, 10.852], [0.969, 1.926, 9.496], [5.594, 0.103, 7.604], [2.818, 3.656, 12.212], [9.209, 0.667, 11.348], [1.512, 9.627, 8.08], [6.463, 8.6, 11.051], [10.091, 1.973, 8.674], [9.146, 7.063, 10.09], [4.297, 4.05, 9.889], [7.318, 10.379, 5.618], [6.951, 0.98, 9.929], [4.004, 4.469, 11.458], [6.951, 9.896, 11.954], [7.854, 5.862, 6.333], [1.434, 7.113, 6.316], [0.348, 9.67, 12.606], [3.047, 8.304, 9.959], [1.994, 0.681, 6.051], [9.397, 4.352, 7.704], [0.569, 8.149, 12.076], [0.231, 0.574, 11.858], [1.239, 3.355, 12.028], [8.375, 5.189, 13.363], [5.033, 8.094, 11.695], [5.011, 2.874, 6.415], [5.503, 6.865, 6.115], [4.252, 7.87, 6.123], [7.731, 7.639, 10.747], [10.285, 7.04, 12.94], [1.094, 0.628, 10.46], [9.069, 6.907, 8.429], [4.816, 9.271, 5.407], [10.406, 8.044, 10.544], [3.543, 6.002, 11.31], [6.188, 3.058, 11.713], [2.5, 8.381, 8.471], [2.096, 2.129, 6.807], [8.59, 2.023, 6.608], [3.483, 7.584, 11.366], [5.71, 4.23, 5.834], [5.738, 3.947, 9.099], [9.604, 5.565, 12.506], [7.461, 2.181, 12.316], [7.622, 0.819, 11.42], [0.368, 4.508, 12.678], [1.685, 7.072, 7.936], [0.053, 6.23, 6.197], [9.991, 10.393, 6.324], [1.025, 9.971, 6.55], [5.428, 4.422, 12.282], [6.66, 10.376, 8.786], [6.28, 5.552, 6.622], [3.852, 8.416, 7.59], [5.303, 1.534, 5.533], [3.381, 3.003, 6.381], [5.571, 2.79, 7.96], [1.128, 8.597, 5.721], [0.748, 1.903, 12.665], [5.718, 0.02, 5.981], [2.946, 6.941, 5.63], [0.837, 0.466, 20.658], [6.215, 2.47, 16.924], [6.028, 9.691, 22.479], [0.52, 3.863, 16.835], [1.993, 6.154, 18.39], [6.025, 4.444, 22.48], [5.908, 3.619, 18.692], [7.778, 4.118, 24.291], [7.778, 9.369, 24.292], [4.276, 5.558, 22.774], [1.245, 9.354, 16.866], [9.843, 0.503, 18.497], [9.511, 1.612, 20.171], [9.526, 9.692, 22.476], [0.784, 1.676, 24.239], [7.776, 10.807, 22.766], [0.866, 4.464, 18.66], [2.622, 2.188, 20.186], [7.675, 4.7, 18.561], [9.53, 1.717, 22.284], [4.278, 1.676, 24.238], [2.524, 4.445, 22.481], [7.485, 4.037, 16.657], [5.822, 1.084, 18.45], [4.278, 10.806, 22.766], [4.322, 0.617, 20.595], [0.775, 4.116, 24.299], [2.965, 10.128, 14.274], [6.467, 6.302, 18.318], [6.027, 6.968, 22.289], [2.526, 8.222, 23.87], [0.433, 8.199, 19.75], [2.526, 2.969, 23.866], [2.92, 8.954, 15.816], [9.527, 2.971, 23.867], [2.643, 3.482, 18.557], [1.02, 9.894, 18.846], [0.772, 9.369, 24.293], [0.777, 5.556, 22.773], [9.487, 6.89, 20.208], [8.164, 3.011, 19.616], [2.529, 1.722, 22.278], [7.726, 0.68, 20.644], [2.355, 7.068, 20.12], [4.272, 4.116, 24.294], [6.209, 7.157, 20.121], [4.302, 10.139, 18.792], [9.53, 4.441, 22.48], [7.77, 1.679, 24.236], [0.797, 5.74, 20.668], [0.783, 6.928, 24.242], [0.776, 10.808, 22.765], [7.725, 5.658, 20.617], [2.531, 6.972, 22.286], [2.525, 9.696, 22.484], [9.526, 6.968, 22.289], [7.779, 6.928, 24.244], [9.524, 5.664, 18.549], [5.994, 2.163, 20.208], [6.025, 1.718, 22.28], [4.278, 9.366, 24.292], [6.028, 8.22, 23.871], [3.414, 7.115, 15.51], [0.599, 2.987, 20.046], [9.527, 8.224, 23.868], [4.252, 6.342, 20.37], [5.61, 8.793, 19.237], [6.025, 2.971, 23.864], [7.779, 5.558, 22.771], [4.277, 6.925, 24.248], [2.531, 0.837, 18.591], [4.385, 9.898, 16.743], [2.846, 8.818, 19.287], [9.212, 2.852, 14.988], [4.662, 2.8, 15.812], [3.849, 0.509, 10.179], [4.174, 5.34, 17.544], [2.177, 7.945, 12.229], [7.138, 1.102, 15.879], [8.039, 8.158, 19.933], [4.297, 3.117, 20.653], [5.195, 0.655, 14.258], [6.138, 5.81, 14.746], [7.679, 9.758, 17.959], [2.186, 2.04, 16.383], [0.351, 6.55, 16.004]]}, "run_times": ["melt and quench of 2 cells with the learned potential PET-MAD, 64 runs (158 atoms): 2,030 to 7,822 s each on 4 vCPUs (AMD EPYC, Intel Xeon).", "r²SCAN relaxation, 126 runs (158 atoms): 132 to 1,208 s each on 16 vCPUs (AMD EPYC, Intel Xeon).", "HSE06 single point, 4 runs (158 atoms): 403 to 913 s each on 16 vCPUs (AMD EPYC, Intel Xeon)."]}